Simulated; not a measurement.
{"formula": "HfAuGa", "space_group": "P-6m2", "property": "orbital make-up of the electronic states", "method": {"name": "r²SCAN, with Löwdin's projections of the states", "program": "our DFT code", "known_error": "In our tests on 61 crystals, our DFT code and VASP agreed within 0.05 eV on a centre and 1 point on a share nine times in ten, but another choice of orbitals often changes a share by 10 to 60% of itself, and typically moves a centre by 0.1 eV, or by 0.3 for an early metal's d and 0.7 for a metal's p."}, "notes": ["Our DFT code projects the states on free atoms' orbitals, made orthogonal by Löwdin's method, and our own script averages over energy, so counts and shares are approximate.", "A shell's centre is the mean energy of the middle 80% of its filled states, over all its element's atoms, and its marks are the means around their 10% and 90% points. Its count includes its share of the bonds, so a formally empty shell has one too.", "Energies are from the Fermi level, and states are counted down to −12 eV, or −17 for Hf 5d, Ga 4s and Ga 4p. A shell may have gaps between its marks, so its centre is a mean and needn't be a level. Weight in a distant band can pull a mark far out, and the centre too.", "Densities of states are of both spins, and are converged to about 5%, except beside narrow peaks and in dips. Those at the Fermi level are averaged over about 0.1 eV, so beside a steep edge they take in its tail.", "The rest of the states lies in shells that aren't named, such as most elements' outer s, or in no orbital, as between the atoms. Most metals' empty p shells aren't projected on, so their neighbours' counts and shares take in part of that weight.", "These states are calculated without spin–orbit coupling, which would split Au 5d and Hf 5d.", "The remaining notes are on the crystal's structure and ground state.", "A real form can lie above another if it is made at high pressure or temperature. DFT can also misrank two forms, as r²SCAN puts rutile above anatase, and hcp Co above bcc."], "caution": "The crystal's structure or ground state is in some doubt; see the notes after the results.", "structure": {"cell": {"a": 4.324, "c": 6.714}, "sites": [["Hf", "1a", 0, 0, 0], ["Hf", "1b", 0, 0, 0.5], ["Au", "2h", "1/3", "2/3", 0.2115], ["Ga", "2i", "2/3", "1/3", 0.2917]], "relaxed_in": "r²SCAN", "starting_structure": "a calculated one from the Materials Project"}, "values": {"filled_shells": {"Hf 5d": {"electrons_per_atom": 3.0, "centre_eV": -2.85, "lower_mark_eV": -7.2, "upper_mark_eV": -0.7}, "Au 5d": {"electrons_per_atom": 9.4, "centre_eV": -5.88, "lower_mark_eV": -6.9, "upper_mark_eV": -4.1}, "Ga 4s": {"electrons_per_atom": 1.2, "centre_eV": -7.48, "lower_mark_eV": -9.9, "upper_mark_eV": -2.9}, "Ga 4p": {"electrons_per_atom": 2.6, "centre_eV": -3.6, "lower_mark_eV": -7.5, "upper_mark_eV": -1.2}}, "states_at_the_fermi_level_per_eV_per_atom": 0.29, "mean_states_per_eV_per_atom_in_ranges_from_the_fermi_level": {"−1.5 to 0 eV": 0.4, "−0.3 to 0 eV": 0.12, "0 to 0.3 eV": 0.38, "0 to 1.5 eV": 0.49}, "shares_at_the_fermi_level_percent": {"Hf 5d": 74, "Ga 4p": 12, "Au 5d": 10, "Ga 4s": 1, "the rest": 3}, "states_at_the_fermi_level_per_eV_per_atom_of_its_element": {"Hf 5d": 0.63, "Au 5d": 0.088, "Ga 4s": 0.007, "Ga 4p": 0.099}}, "ground_state": {"method": "r²SCAN", "program": "our DFT code", "energy_above_hull_meV_per_atom": 12, "magnetic_order": "none"}, "notes_on_the_results": {"notes": ["Within 1.5 eV of the Fermi level the density of states, per eV and atom and averaged over about 0.1 eV, is highest (0.91) at the upper end of that range. Within 1.5 eV of the Fermi level it is lowest (0.074) at −0.25 eV.", "The remaining notes are on the crystal's structure and ground state.", "The crystal lies 12 meV per atom above another structure of this formula, one from our own calculations in space group P6_3mc."]}, "run_times": {"this_property": ["Our DFT code, r²SCAN single point with density of states (6 atoms, 600 k-points, 3,240-point k-mesh for the density of states): 34 s on 4 vCPUs (AMD EPYC)."]}}